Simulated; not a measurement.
{"formula": "Ca2Au6In", "space_group": "P-3m1", "property": "orbital make-up of the electronic states", "method": {"name": "r²SCAN, with Löwdin's projections of the states", "program": "our DFT code", "known_error": "In our tests on 61 crystals, our DFT code and VASP agreed within 0.05 eV on a centre and 1 point on a share nine times in ten, but another choice of orbitals often changes a share by 10 to 60% of itself, and typically moves a centre by 0.1 eV, or by 0.3 for an early metal's d and 0.7 for a metal's p."}, "notes": ["Our DFT code projects the states on free atoms' orbitals, made orthogonal by Löwdin's method, and our own script averages over energy, so counts and shares are approximate.", "A shell's centre is the mean energy of the middle 80% of its filled states, over all its element's atoms, and its marks are the means around their 10% and 90% points. Its count includes its share of the bonds, so a formally empty shell has one too.", "Energies are from the Fermi level, and states are counted down to −12 eV, or −17 for In 5s and In 5p. A shell may have gaps between its marks, so its centre is a mean and needn't be a level. Weight in a distant band can pull a mark far out, and the centre too.", "Densities of states are of both spins, and are converged to about 5%, except beside narrow peaks and in dips. Those at the Fermi level are averaged over about 0.1 eV, so beside a steep edge they take in its tail.", "The empty d shell of Ca is projected on for the shares, and not for the counts.", "The d shell of Ca is wide enough to take in part of the neighbours' states, so its weight at the Fermi level can be too high.", "These states are calculated without spin–orbit coupling, which would split Au 5d and In 5p."], "caution": "Some of these results are doubtful; see the notes after them.", "values": {"filled_shells": {"Au 5d": {"electrons_per_atom": 9.8, "centre_eV": -4.47, "lower_mark_eV": -5.8, "upper_mark_eV": -2.9}, "In 5s": {"electrons_per_atom": 1.4, "centre_eV": -6.03, "lower_mark_eV": -8.2, "upper_mark_eV": -1.2}, "In 5p": {"electrons_per_atom": 2.7, "centre_eV": -3.07, "lower_mark_eV": -6.2, "upper_mark_eV": -0.5}}, "states_at_the_fermi_level_per_eV_per_atom": 0.29, "mean_states_per_eV_per_atom_in_ranges_from_the_fermi_level": {"−1.5 to 0 eV": 0.34, "−0.3 to 0 eV": 0.3, "0 to 0.3 eV": 0.32, "0 to 1.5 eV": 0.36}, "shares_at_the_fermi_level_percent": {"Ca 3d": 20, "In 5p": 14, "Au 5d": 14, "In 5s": 4, "the rest": 48}, "states_at_the_fermi_level_per_eV_per_atom_of_its_element": {"Ca 3d": 0.26, "Au 5d": 0.061, "In 5s": 0.095, "In 5p": 0.37}}, "structure": {"cell": {"a": 6.264, "c": 5.701}, "sites": [["Ca", "2d", "1/3", "2/3", 0.1637], ["Au", "6i", 0.185, 0.815, 0.6756], ["In", "1a", 0, 0, 0]], "relaxed_in": "r²SCAN", "starting_structure": "a calculated one from the Alexandria database"}, "ground_state": {"method": "r²SCAN", "program": "our DFT code", "energy_above_hull_meV_per_atom": 37, "magnetic_order": "none"}, "notes_on_the_results": {"notes": ["Within 1.5 eV of the Fermi level the density of states, per eV and atom and averaged over about 0.1 eV, is highest (0.48) at the upper end of that range. Within 1.5 eV of the Fermi level it is lowest (0.27) at −0.75 eV.", "The rest of the states lies in shells that aren't named, such as most elements' outer s, or in no orbital, as between the atoms. At the Fermi level it is so large that the named shells are a poor description. Most metals' empty p shells aren't projected on, so their neighbours' counts and shares take in part of that weight."]}, "run_times": {"this_property": ["Our DFT code, r²SCAN single point with density of states, 2 runs (9 atoms, 294 k-points, 12×12×12 k-mesh for the density of states): 17 to 21 s each on 16 vCPUs (AMD EPYC).", "Of these, the runs added for the analysis of the shells (methods run: r²SCAN) used 5.6 vCPU-minutes.", "Of these, the runs added for the analysis of the Fermi level (methods run: r²SCAN) used 4.5 vCPU-minutes.", "A calculation may also rest on runs that weren't added for it."]}}